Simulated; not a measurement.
{"formula": "CsMgVI6", "space_group": "C2", "property": "band gap", "method": {"name": "HSE06, without phonons or spin–orbit coupling, but for the values that name the coupling", "program": "dft", "known_error": "In our tests on 44 magnetic insulators of 3d metals, HSE06 missed the measured gap, mostly an edge of absorption, by 0.7 eV on average, and was usually too wide."}, "notes": ["The least direct gap is taken within one spin.", "HSE06 can hold up moments and open a false gap in a compound that is really a metal, as many with one d electron or a mixed valence are.", "That is with the moments along c, and is only an estimate, since a magnet's band edges may be other states in the two methods.", "Coordinates of k are in the reciprocal axes of the conventional cell.", "The remaining notes are on the crystal's structure and ground state.", "The crystal's structure is within 0.1 Å of space group P312.", "r²SCAN+U+rVV10 can choose the wrong magnetic order, or give one to a crystal that really has none.", "With a U, an order of the d orbitals can distort a crystal far more than it really does."], "caution": "The crystal's structure or ground state is in some doubt; see the notes after the results.", "structure": {"cell": {"a": 7.301, "b": 12.646, "c": 8.626, "beta": 90.37}, "sites": [["Cs", "2a", 0, 0, 0], ["Mg", "2b", 0, 0.3324, 0.5], ["V", "2b", 0, 0.6681, 0.5], ["I", "4c", 0.1327, 0.5052, 0.6897], ["I", "4c", 0.1727, 0.8144, 0.6884], ["I", "4c", 0.1893, 0.1778, 0.6882]], "relaxed_in": "r²SCAN+U+rVV10 (U = 1 eV on V)", "starting_structure": "a calculated one from the Alexandria database"}, "values": {"band_gap_eV": 1.84, "gap_type": "indirect", "valence_top_at": "Γ", "conduction_bottom_at": "zone-boundary point k = (0, 1, 0)", "least_direct_gap_eV": 1.96, "least_direct_gap_at": "zone-boundary point k = (0, 1, 0)", "band_gap_with_spin_orbit_eV": 1.6, "sizes_of_the_largest_moments_within_atomic_spheres_μB": {"V": 1.98}}, "ground_state": {"method": "r²SCAN+U+rVV10", "program": "dft", "energy_above_hull_meV_per_atom": 67, "band_gap_eV": 0.95, "band_gap_with_spin_orbit_eV": 0.71, "magnetic_order": "ferromagnetic", "kind_of_order_is_decided_in_this_method": false}, "notes_on_the_results": {"notes": ["Both edges belong to the majority spin.", "The gap with spin–orbit coupling is HSE06's, less the 0.24 eV that the coupling takes from the gap in r²SCAN+U+rVV10 on this structure.", "The remaining notes are on the crystal's structure and ground state.", "The crystal's relaxation began in space group P312 with 9 atoms in the primitive cell, and didn't keep that symmetry.", "The magnetic order is undecided, since the lowest states are too close to rank with confidence. The spins lie 7.3 Å or more apart and hardly couple, so they would be paramagnetic at all but the lowest temperatures."]}, "run_times": {"this_property": ["HSE06 single point with band energies (9 atoms, 3×3×3 k-mesh, bands at 6 k-points, spin-polarised): 2.6 min on 16 vCPUs (Intel Xeon)."]}}